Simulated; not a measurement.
{"formula": "Zn2TeSe", "space_group": "R3m", "property": "point defect", "of": {"defect": "Te on Zn's site", "site": ["Zn", "3a", 0, 0, 0]}, "method": {"name": "HSE06 supercell at one k-point, with the atoms held where r²SCAN+rVV10 left them after a search in PBEsol, and corrected for its size", "program": "VASP 6.6.1, with our DFT code for the band gap and the permittivities, and pydefect 0.10.1 for the correction", "known_error": "This sort of defect wasn't checked systematically, but donors' levels deeper than 0.1 eV were 0.3 eV from measured ones on average, and anion vacancies' 0.5 eV."}, "notes": ["Charges from +4 to −2 were calculated, in a supercell of 48 atoms whose images lie 11.0 Å apart. There, at one mean-value k-point, away from Γ, VASP relaxed 29 defect structures with PBEsol, and then, with r²SCAN+rVV10, the best at each charge that the defect held. A relaxation stops, often at its first step in the second functional, once it is predicted to gain under 4 meV more in the first or 8 meV in the second, and that gain is counted. One that runs out of steps may have up to 50 meV left. The size correction (after Kumagai and Oba) uses a static permittivity of 10.0 to 10.2 by axis. Of two sites it is on the one that is lowest at a charge of +4, by 0.33 eV in PBEsol. Its other charges were started only there, and on another site its levels may differ.", "Only the nearest neighbours are listed, so longer bonds may be left out.", "The remaining notes are on the crystal's structure and ground state.", "Without spin–orbit coupling, a narrow gap in r²SCAN+rVV10 of a compound of Sb, Te, Hg or Tl can be too wide as well as too narrow.", "With spin–orbit coupling a gap in r²SCAN+rVV10 is usually too narrow, so it needn't be nearer the real one than the gap without."], "caution": "Some of these results are doubtful; see the notes after them.", "values": {"host_band_gap_eV": 1.55, "stable_charges": [2, 1, 0, -1, -2], "transition_levels": [{"charges": "+2/+1", "above_valence_band_eV": 0.25, "below_conduction_band_eV": 1.29}, {"charges": "+1/0", "above_valence_band_eV": 0.6, "below_conduction_band_eV": 0.94}, {"charges": "0/-1", "above_valence_band_eV": 1.16, "below_conduction_band_eV": 0.39}, {"charges": "-1/-2", "above_valence_band_eV": 1.16, "below_conduction_band_eV": 0.39}]}, "structure": {"cell": {"a": 4.151, "c": 20.311}, "sites": [["Zn", "3a", 0, 0, 0], ["Zn", "3a", 0, 0, 0.4894], ["Te", "3a", 0, 0, 0.6189], ["Se", "3a", 0, 0, 0.1201]], "relaxed_in": "r²SCAN+rVV10", "starting_structure": "a calculated one from the Materials Project"}, "ground_state": {"method": "r²SCAN+rVV10", "program": "our DFT code", "energy_above_hull_meV_per_atom": 31, "magnetic_order": "none"}, "notes_on_the_results": {"notes": ["VASP then ran HSE06 on five of the defect's structures and on the perfect cell, with the atoms held. Those are the states that were stable in r²SCAN or might become so, and the hybrid hasn't tested any other charge. The valence-band top is the perfect cell's highest level, moved by r²SCAN's step from its k-point to the true top, and the gap of 1.5 eV is HSE06's by our DFT code. These values leave out spin–orbit coupling, which narrows the ground state's gap by 0.26 eV.", "As the Fermi level rises through the gap, the defect's charge goes from +2 to +1, then 0, then −1, then −2. (+2/+1) lies 0.25 eV above the valence-band top and 1.29 eV below the conduction-band bottom. (+1/0) lies 0.60 eV above the valence-band top and 0.94 eV below the conduction-band bottom. (0/−1) lies 1.16 eV above the valence-band top and 0.39 eV below the conduction-band bottom. (−1/−2) lies 1.16 eV above the valence-band top and 0.39 eV below the conduction-band bottom.", "Counting from the valence-band top, the study from r²SCAN+rVV10's energies, in the same gap, has (+2/+1) at 0.21 eV; (+1/0) at 0.61 eV; (0/−1) at 0.99 eV; (−1/−2) at 1.14 eV.", "At a charge of +2, it has 3 Te at 2.85 Å and 1 Se at 2.90 Å, where Zn had 1 Se at 2.44 Å and 3 Te at 2.59 Å. At a charge of +1, with one unpaired electron and 80% of the atoms' spin on two Te, it has 1 Se at 2.79 Å and 3 Te at 2.83 to 3.24 Å, where Zn had 1 Se at 2.44 Å and 3 Te at 2.59 Å, and lies 0.8 Å off the site. At a charge of 0, it has 1 Se at 2.76 Å, 3 Te at 2.85 to 3.47 Å and 1 Zn at 2.94 Å, where Zn had 1 Se at 2.44 Å and 3 Te at 2.59 Å, and lies 1.1 Å off the site, and one Se atom has moved 0.8 Å away from the defect's site. At a charge of −1, with one unpaired electron and 66% of the atoms' spin on two Te, it has 1 Se at 2.57 Å, 1 Zn at 2.65 Å and 2 Te at 3.10 to 3.28 Å, where Zn had 1 Se at 2.44 Å and 3 Te at 2.59 Å (of which 1 Te is now 3.59 Å away), and lies 1.5 Å off the site, and one Se atom has moved 1.3 Å away from the defect's site. At a charge of −2, it has 1 Se at 2.54 Å, 2 Zn at 2.63 Å and 1 Te at 3.23 Å, where Zn had 1 Se at 2.44 Å and 3 Te at 2.59 Å (of which 2 Te are now 3.66 Å away), and lies 1.9 Å off the site, and one Se atom has moved 1.6 Å away from the defect's site, and one Se and one Te have formed a bond of 2.99 Å.", "That near the valence-band top, and at so high a charge, (+2/+1) may not lie in the gap at all, given the error of the correction for the cell's size.", "The charge −1 is stable by only 0.01 eV, which is within this method's error, so it may not be stable at all.", "The remaining notes are on the crystal's structure and ground state.", "Another structure of this formula, one from Alexandria in space group I-42d, lies 17 meV per atom below the crystal."]}, "run_times": {"this_property": ["Our DFT code, r²SCAN single point, 2 runs (4 atoms): 4 s (108 k-points) and 7 s (392 k-points) on 4 vCPUs.", "Our DFT code, r²SCAN single point with band energies, 3 runs (4 atoms): from 5 s (108 k-points, bands at 68 k-points) to 9 s (108 k-points, bands at 3 k-points) on 4 vCPUs, summing to 19 s.", "Our DFT code, HSE06 single point (4 atoms, 196 k-points): 26 s on 16 vCPUs (Intel Xeon).", "Our DFT code, r²SCAN DFPT Γ-point phonons, permittivity and Born charges with their ground state (4 atoms, 256 k-points, 864-point k-mesh for the density and further k-points of its own for the field's response): 2.5 min on 4 vCPUs (Intel Xeon Platinum 8488C).", "pydefect, finite-size charge corrections, 31 runs: 2 to 3 s each on 4 vCPUs, summing to 71 s.", "Its runs, timed or not, include those on the perfect crystal, and the semilocal search for the defect's structures."]}}